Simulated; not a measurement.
{"formula": "YScCu2As4", "space_group": "P4mm", "property": "surface energy and work function", "of": {"face": "(1 0 0)", "terminations": ["ScCuAs2, with YCuAs2 at 1.91 Å beneath it as cut", "YCuAs2, with ScCuAs2 at 1.91 Å beneath it as cut"]}, "method": {"name": "r²SCAN on a slab", "program": "dft", "known_error": "In our r²SCAN tests, work functions were 0.2 eV too low on average and up to 0.7 (37 faces of 16 crystals), and five elements' mean surface energies within 21% of measurement; compounds' are untested."}, "notes": ["The surface stress is rough: in our test on one face of a metal, it went from 0.8 to 1.9 N/m with the mesh and the thickness.", "The slab's two sides differ, so its energy and stress are their means, and any pair of numbers is in the order of the terminations.", "The slab is bare and stoichiometric. A learned potential (PET-OMat) chose its cut and starting positions, from which r²SCAN relaxed it, with its middle held. A reconstruction may have been missed, and no other thickness was tried."], "structure": {"cell": {"a": 3.828, "c": 9.723}, "sites": [["Y", "1a", 0, 0, 0], ["Sc", "1b", 0.5, 0.5, 0.4658], ["Cu", "2c", 0.5, 0, 0.7248], ["As", "1a", 0, 0, 0.5629], ["As", "1b", 0.5, 0.5, 0.8882], ["As", "2c", 0.5, 0, 0.2419]], "relaxed_in": "r²SCAN", "starting_structure": "a calculated one from the Open Quantum Materials Database", "slab": {"atoms": 24, "thickness_A": 11.5, "surface_cell": {"a": 3.83, "b": 9.72, "gamma": 90.0}}}, "values": {"mean_surface_energy_J_per_m2": 1.22, "work_function_eV": [4.48, 3.96], "mean_tensile_surface_stress_averaged_over_directions_N_per_m": 0.8, "outer_atoms_move_out_from_slab_middle_A": [{"Sc": -0.35, "Cu": -0.3, "As": {"least": 0.09, "greatest": 0.26}}, {"Y": -0.14, "Cu": -0.29, "As": 0.12}]}, "ground_state": {"method": "r²SCAN", "program": "dft", "energy_above_hull_meV_per_atom": 14, "magnetic_order": "none"}, "notes_on_the_results": {"notes": ["The cut breaks 8.1 Sc–As (2.87 to 2.90 Å), 8.1 Y–As (2.92 to 3.03 Å), 5.4 As–As (2.71 Å), 5.4 Cu–As (2.48 to 2.49 Å), 5.4 Cu–Cu (2.71 Å), 2.7 Sc–Cu (3.16 Å) and 2.7 Y–Cu (3.29 Å) bonds per nm², for the two new faces together."]}, "run_times": {"this_property": ["The learned potential PET-OMat, first guess at the structure, which DFT may not use (8 atoms): 6 s on 4 vCPUs (AMD EPYC).", "The learned potential PET-OMat, screening and relaxations of candidate slabs, 3 runs (at most 112 atoms): from 21 s (1 face) to 2.4 min (12 faces) on 16 vCPUs, summing to 3.4 min.", "r²SCAN relaxation in a fixed cell, 5 runs (cell with vacuum): from 35 s (16 atoms, 100 k-points, 4 steps) to 4.7 min (64 atoms, 15 k-points, 6 steps) on 16 vCPUs (Intel Xeon), summing to 13 min.", "r²SCAN single point, 7 runs: from 36 s (16 atoms, 225 k-points, cell with vacuum) to 3.0 min (32 atoms, 120 k-points, cell with vacuum) on 16 vCPUs, summing to 9.2 min.", "r²SCAN single point, 3 runs (8 atoms): from 62 s (1,575 k-points) to 3.1 min (1,650 k-points) on 4 vCPUs (Intel Xeon), summing to 6.0 min.", "Together these used 7.2 vCPU-hours.", "These runs were for 5 cuts of its faces together."]}}